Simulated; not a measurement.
{"formula": "Mg2Au8Al", "space_group": "Immm", "property": "orbital make-up of the electronic states", "method": {"name": "r²SCAN, with Löwdin's projections of the states", "program": "our DFT code", "known_error": "In our tests on 61 crystals, our DFT code and VASP agreed within 0.05 eV on a centre and 1 point on a share nine times in ten, but another choice of orbitals often changes a share by 10 to 60% of itself, and typically moves a centre by 0.1 eV, or by 0.3 for an early metal's d and 0.7 for a metal's p."}, "notes": ["Our DFT code projects the states on free atoms' orbitals, made orthogonal by Löwdin's method, and our own script averages over energy, so counts and shares are approximate.", "A shell's centre is the mean energy of the middle 80% of its filled states, over all its element's atoms, and its marks are the means around their 10% and 90% points. Its count includes its share of the bonds, so a formally empty shell has one too.", "Energies are from the Fermi level, and states are counted down to −12 eV, or −17 for Al 3p. A shell may have gaps between its marks, so its centre is a mean and needn't be a level. Weight in a distant band can pull a mark far out, and the centre too.", "Densities of states are of both spins, and are converged to about 5%, except beside narrow peaks and in dips. Those at the Fermi level are averaged over about 0.1 eV, so beside a steep edge they take in its tail.", "These states are calculated without spin–orbit coupling, which would split Au 5d."], "caution": "Some of these results are doubtful; see the notes after them.", "structure": {"cell": {"a": 4.544, "b": 6.232, "c": 13.649}, "sites": [["Mg", "4i", 0, 0, 0.1905], ["Au", "4g", 0, 0.241, 0], ["Au", "4j", 0.5, 0, 0.3176], ["Au", "8l", 0, 0.2739, 0.3649], ["Al", "2c", 0.5, 0.5, 0]], "relaxed_in": "r²SCAN", "starting_structure": "a calculated one from the Alexandria database"}, "values": {"filled_shells": {"Au 5d": {"electrons_per_atom": 9.8, "centre_eV": -4.76, "lower_mark_eV": -6.5, "upper_mark_eV": -3.0}, "Al 3p": {"electrons_per_atom": 2.7, "centre_eV": -4.28, "lower_mark_eV": -7.6, "upper_mark_eV": -0.7}}, "states_at_the_fermi_level_per_eV_per_atom": 0.27, "mean_states_per_eV_per_atom_in_ranges_from_the_fermi_level": {"−1.5 to 0 eV": 0.28, "−0.3 to 0 eV": 0.28, "0 to 0.3 eV": 0.26, "0 to 1.5 eV": 0.24}, "shares_at_the_fermi_level_percent": {"Au 5d": 17, "Al 3p": 12, "the rest": 71}, "states_at_the_fermi_level_per_eV_per_atom_of_its_element": {"Au 5d": 0.064, "Al 3p": 0.36}}, "ground_state": {"method": "r²SCAN", "program": "our DFT code", "energy_above_hull_meV_per_atom": 22, "magnetic_order": "none"}, "notes_on_the_results": {"notes": ["Within 1.5 eV of the Fermi level the density of states, per eV and atom and averaged over about 0.1 eV, is highest (0.33) at −1.20 eV. Within 1.5 eV of the Fermi level it is lowest (0.21) at −0.50 eV.", "The rest of the states lies in shells that aren't named, such as most elements' outer s, or in no orbital, as between the atoms. At the Fermi level it is so large that the named shells are a poor description. Most metals' empty p shells aren't projected on, so their neighbours' counts and shares take in part of that weight."]}, "run_times": {"this_property": ["Our DFT code, r²SCAN single point with density of states (11 atoms, 8×8×8 k-mesh, 15×15×15 k-mesh for the density of states): 30 s on 16 vCPUs (AMD EPYC)."]}}